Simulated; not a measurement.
{"material": "amorphous Ta₅₈Ti₄₂ oxide", "family": "optical oxide films and glasses", "design": {"base": "Ta", "second": "Ti", "second_percent": 42, "third": null, "third_percent": 0, "fourth": null, "fourth_percent": 0}, "nominal_atomic_percent": {"O": 69.6, "Ta": 17.63, "Ti": 12.77}, "method": "One cell of this glass, which learned potentials quenched from the melt and DFT then relaxed. One cell's values scatter about the glass's. Springs kept the hot anions from pairing. So fast a quench leaves more disorder than a real glass has, and the composition may really crystallise or unmix. VASP then calculated the cells in r²SCAN+rVV10 at one k-point, without spin. A cell counts as relaxed if no force is over 0.15 eV/Å. A learned potential proposes how the ions follow a strain or a field, and directions in which it slides are pinned. That can leave one cell's modulus a fifth too high. The moduli are Voigt's averages, an upper bound. Neighbours are counted within 1.32 times the cation's usual distance to its three nearest anions, and their means are over the cations. The mean bond length averages each kind of bond's median. The formation energy is from the elements' crystals and molecules, whose runs had their own cutoff and k-meshes, with no correction. The electrons' responses are plain r²SCAN's. The spectrum is of independent electrons on a finer mesh, with the empty bands raised by HSE06's shift. Tauc's line is fitted where α is 30,000 to 200,000 per cm, and no gap is given where it ends well below the cells' lowest transitions. The index is at 633 nm, from ε∞ in a finite field, with that spectrum's dispersion.", "check_against_measurements": {"summary": "Against measurements on dense films and bulk glasses of oxides and oxynitrides, this method's mean error, and its root-mean-square error in a change, were: density 1% low and 5% (45 cases); Young's modulus 18% low and 21% (29 cases); index 1% high and 3% (34 cases); dielectric constant κ 3% low and 37% (76 cases); Tauc gap 13% low and 23% (31 cases, and 1 with no value). Over amorphous materials of all sorts, they were 1% high and 2% for 50 bond lengths, and 1% high and 13% for 53 coordination numbers. No formation energy or thermal conductivity was compared.", "properties": {"density": {"bar": "met", "least_change_taken_as_resolved": "12%"}, "Young's modulus": {"bar": "missed, with an error in a change of 21% (23% among films), against a bar of 11% and 64% for predicting no change", "least_change_taken_as_resolved": "26%"}, "refractive index": {"bar": "missed, with an error in a change of 4.1% among films, against a bar of 3.5% and 19% for predicting no change", "least_change_taken_as_resolved": "7%"}, "dielectric constant κ": {"bar": "missed, with an error in a change of 37% (45% among films), against a bar of 15% and 90% for predicting no change", "least_change_taken_as_resolved": "57%"}, "Tauc gap": {"bar": "missed, with an error in a change of 23%, against a bar of 9% and 39% for predicting no change", "least_change_taken_as_resolved": "26%"}, "mean bond length": {"bar": "missed, with an error in a change of 2.7% among films, against a bar of 2% and 22% for predicting no change", "least_change_taken_as_resolved": "4%"}, "mean coordination number": {"bar": "missed, with an error in a change of 13% (15% among films), against a bar of 10% and 69% for predicting no change", "least_change_taken_as_resolved": "17%"}}}, "atoms_in_the_cell": {"O": 71, "Ta": 18, "Ti": 13}, "density_g_per_cm3": 6.133, "youngs_modulus_gpa": 64.897, "mean_coordination": 5.452, "mean_bond_length_angstrom": 1.928, "formation_energy_ev_per_atom": -3.108, "static_dielectric_constant": 22.682, "refractive_index": 2.179, "tauc_gap_ev": 4.362, "bulk_modulus_gpa": 62.847, "shear_modulus_gpa": 24.436, "electronic_dielectric_constant": 4.523, "hse06_gap_between_levels_at_gamma_ev": 4.306, "failures": [], "structure_from_the_learned_potential": {"cubic_cell_side_angstrom": 11.19, "positions_angstrom": {"O": [[8.761, 2.176, 0.88], [3.386, 3.441, 5.355], [6.661, 6.626, 1.483], [1.491, 2.899, 9.49], [0.821, 7.253, 0.185], [3.419, 6.371, 5.174], [4.512, 1.97, 1.958], [0.805, 2.547, 6.605], [4.742, 7.808, 3.14], [5.372, 4.85, 2.747], [2.613, 0.421, 11.141], [5.085, 7.095, 9.868], [3.129, 9.313, 4.621], [11.137, 0.895, 10.8], [10.381, 7.939, 3.594], [2.132, 0.004, 6.8], [0.25, 9.515, 1.538], [8.803, 3.874, 5.313], [7.867, 0.388, 3.382], [9.143, 6.81, 5.82], [4.962, 10.189, 10.171], [10.274, 4.44, 7.314], [9.226, 1.684, 7.391], [5.36, 1.788, 4.437], [10.428, 0.459, 2.253], [8.296, 4.937, 0.728], [9.463, 7.719, 0.914], [4.964, 1.449, 9.762], [2.372, 8.639, 9.442], [5.567, 10.628, 3.571], [7.113, 0.302, 6.154], [0.588, 10.147, 4.572], [1.673, 5.992, 9.175], [1.163, 4.022, 0.437], [3.666, 5.238, 0.179], [9.152, 3.972, 9.66], [1.766, 7.614, 2.767], [2.486, 10.591, 2.465], [2.808, 4.316, 2.6], [1.23, 2.032, 1.946], [10.114, 1.738, 4.591], [6.129, 4.269, 5.527], [7.784, 6.446, 9.692], [7.666, 5.442, 7.474], [10.171, 3.428, 2.658], [3.332, 8.485, 7.019], [1.016, 4.569, 4.305], [7.512, 1.589, 9.756], [3.781, 4.217, 8.735], [11.159, 5.768, 2.07], [7.376, 2.779, 2.912], [6.051, 0.342, 0.892], [3.643, 8.608, 0.853], [8.843, 9.635, 5.525], [6.173, 3.551, 0.681], [7.092, 8.729, 10.953], [0.445, 8.438, 6.554], [6.275, 6.738, 5.087], [10.338, 6.824, 8.897], [3.4, 2.78, 0.005], [7.883, 5.667, 3.532], [6.254, 4.144, 9.433], [1.934, 1.313, 4.444], [6.361, 2.438, 7.402], [7.397, 10.535, 8.7], [5.22, 6.453, 7.412], [5.806, 9.048, 5.871], [10.893, 9.372, 9.96], [3.958, 2.043, 7.203], [7.42, 8.676, 3.515], [8.648, 10.689, 0.269]], "Ta": [[7.874, 3.16, 10.772], [10.127, 2.826, 6.249], [0.692, 4.125, 2.395], [10.482, 10.442, 0.243], [6.976, 10.509, 10.524], [0.676, 7.658, 9.658], [6.083, 1.062, 2.824], [2.037, 9.477, 6.113], [2.431, 4.531, 9.99], [4.046, 8.572, 10.27], [10.105, 8.314, 5.354], [6.969, 10.04, 4.884], [4.366, 3.982, 1.415], [1.007, 0.212, 3.245], [9.186, 1.797, 2.872], [7.683, 5.399, 5.508], [3.156, 8.745, 2.759], [1.45, 1.982, 0.002]], "Ti": [[4.298, 1.031, 0.189], [7.217, 4.607, 2.162], [9.293, 5.378, 8.496], [7.557, 0.989, 7.767], [2.331, 1.781, 6.18], [6.212, 5.888, 8.866], [2.789, 4.864, 4.427], [6.461, 7.221, 3.267], [4.655, 7.45, 6.083], [5.168, 2.815, 5.823], [5.003, 2.818, 8.661], [11.083, 7.593, 1.905], [7.945, 7.045, 0.264]]}}, "structure_relaxed_by_dft": {"cubic_cell_side_angstrom": 11.073, "positions_angstrom": {"O": [[8.601, 1.992, 0.801], [3.361, 3.412, 5.539], [6.779, 6.64, 1.361], [1.443, 2.803, 9.425], [0.492, 6.929, 0.074], [3.248, 6.211, 5.171], [4.35, 2.07, 2.143], [0.946, 2.432, 6.736], [4.68, 7.701, 3.124], [5.356, 4.999, 2.742], [2.462, 0.416, 0.015], [5.082, 6.836, 9.853], [3.088, 9.143, 4.617], [10.839, 0.781, 10.685], [10.253, 8.03, 3.432], [2.189, 10.962, 6.945], [0.448, 9.371, 1.301], [8.842, 3.808, 5.095], [7.724, 0.358, 3.376], [9.173, 6.772, 5.621], [4.929, 9.979, 9.326], [10.355, 4.433, 7.082], [9.309, 1.725, 6.965], [5.187, 1.728, 4.494], [10.158, 0.169, 2.157], [8.3, 4.665, 0.766], [9.309, 8.216, 0.782], [4.922, 1.271, 9.886], [2.502, 8.352, 9.604], [5.406, 10.445, 3.58], [6.98, 0.4, 5.964], [0.491, 9.999, 4.658], [1.685, 5.825, 8.998], [0.99, 3.935, 0.483], [3.459, 5.256, 0.338], [9.181, 3.882, 9.493], [1.857, 7.635, 2.508], [2.375, 10.61, 2.588], [2.653, 4.287, 2.794], [1.025, 1.946, 2.008], [10.357, 1.605, 4.273], [6.226, 4.16, 5.36], [7.773, 6.581, 9.654], [7.721, 5.417, 7.374], [9.839, 3.425, 2.548], [3.329, 8.253, 7.051], [0.716, 4.105, 4.485], [7.289, 1.645, 9.561], [3.885, 4.009, 8.875], [0.031, 5.785, 2.311], [7.219, 2.682, 2.873], [5.793, 0.369, 0.973], [3.937, 9.037, 0.892], [8.723, 9.563, 5.533], [6.001, 3.569, 0.715], [6.487, 8.9, 10.833], [0.487, 8.249, 6.534], [6.25, 6.61, 5.023], [10.292, 6.796, 8.576], [3.248, 2.797, 0.166], [7.868, 5.628, 3.424], [6.382, 4.129, 9.391], [2.003, 1.251, 4.577], [6.442, 2.522, 7.339], [7.41, 10.543, 8.41], [5.195, 6.253, 7.335], [5.738, 8.887, 5.889], [10.832, 9.248, 9.723], [4.098, 1.921, 7.306], [7.329, 8.566, 3.467], [8.33, 10.571, 10.981]], "Ta": [[7.84, 3.246, 10.617], [10.327, 2.891, 5.885], [0.52, 4.053, 2.418], [10.165, 10.114, 0.195], [6.635, 10.794, 10.098], [0.72, 7.541, 9.485], [5.92, 1.04, 2.864], [2.071, 9.286, 6.154], [2.396, 4.423, 9.951], [4.275, 8.498, 10.205], [10.088, 8.367, 5.232], [6.857, 9.881, 4.847], [4.255, 4.047, 1.552], [0.867, 0.331, 3.397], [9.043, 1.655, 2.666], [7.757, 5.376, 5.383], [3.21, 8.827, 2.687], [1.212, 1.878, 0.012]], "Ti": [[4.058, 1.132, 0.435], [7.173, 4.476, 2.155], [9.371, 5.289, 8.285], [7.661, 1.071, 7.466], [2.441, 1.633, 6.328], [6.27, 5.864, 8.802], [2.509, 4.678, 4.627], [6.377, 7.094, 3.17], [4.607, 7.257, 6.02], [5.191, 2.828, 5.836], [5.145, 2.657, 8.727], [0.012, 7.639, 1.83], [7.692, 7.579, 0.142]]}}, "run_times": ["melt and quench on the learned potential PET-MAD-S 1.6 (with VASP's single points, to correct its pressure), 6 runs (102 atoms): 4,856 to 12,454 s each on 4 vCPUs (AMD EPYC, Intel Xeon).", "r²SCAN+rVV10 relaxation in VASP, 6 runs (102 atoms): 874 to 2,028 s each on 16 vCPUs (AMD EPYC, Intel Xeon).", "r²SCAN response to a field in VASP, 4 runs (102 atoms): 1,545 to 2,918 s each on 16 vCPUs (AMD EPYC, Intel Xeon).", "r²SCAN+rVV10 force constants in VASP, 4 runs (102 atoms): 640 to 1,084 s each on 16 vCPUs (AMD EPYC).", "r²SCAN+rVV10 elastic constants in VASP, 6 runs (102 atoms): 1,020 to 2,391 s each on 16 vCPUs (AMD EPYC, Intel Xeon).", "HSE06 levels in VASP, 4 runs (102 atoms): 311 to 452 s each on 16 vCPUs (AMD EPYC).", "r²SCAN optical spectrum in VASP, 4 runs (102 atoms): 550 to 1,140 s each on 16 vCPUs (AMD EPYC, Intel Xeon)."]}